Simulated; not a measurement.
{"formula": "Ti3O5(OH)2", "space_group": "C2/m", "property": "the gap in a hybrid whose exact exchange follows the crystal's screening at every distance", "method": {"name": "a range-separated dielectric-dependent hybrid, starting from the crystal as relaxed in r²SCAN+rVV10", "program": "dft", "run_in": "DD-RSH-CAM", "in_general": "DD-RSH-CAM (Chen et al., 2018, Phys. Rev. Materials 2, 073803) has full exact exchange at short range, and at long range a share 1/ε∞, by r²SCAN. Elements beyond Ni bring spin–orbit coupling, except beside some lanthanides. Zero-point motion is omitted. On 37 semiconductors without O or Cu, at measured cells, its mean error was 0.16 eV, and plain HSE06's 0.22. Many oxides' gaps are 0.5 to 1 eV too wide. The DFT code gives the permittivity, the screening and the levels. Our own scripts fit the range, and find the band edges, taking levels between the k-mesh's points from a like hybrid of shorter range.", "caveats": ["Where a band edge is made of d levels whose shell isn't full, DD-RSH-CAM's gap can be far too wide: by 1 to 3 eV in the monoxides from MnO to NiO (Liu et al., 2020, J. Phys.: Condens. Matter 32, 015502). In our tests it is 0.7 eV too wide in TiO₂, whose shell is empty, and in LiCoO₂, whose cobalt has no moment, it is 6.5 eV where HSE06 gives 4.2."]}, "notes": ["Where a band edge is made of d levels whose shell isn't full, DD-RSH-CAM's gap can be far too wide: by 1 to 3 eV in the monoxides from MnO to NiO (Liu et al., 2020, J. Phys.: Condens. Matter 32, 015502). In our tests it is 0.7 eV too wide in TiO₂, whose shell is empty, and in LiCoO₂, whose cobalt has no moment, it is 6.5 eV where HSE06 gives 4.2."], "structure": {"cell": {"a": 15.793, "b": 3.724, "c": 9.412, "beta": 98.29}, "sites": [["Ti", "4i", 0.1229, 0, 0.349], ["Ti", "4i", 0.1736, 0, 0.0172], ["Ti", "4i", 0.2286, 0, 0.7162], ["O", "4i", 0.0131, 0, 0.3581], ["O", "4i", 0.0779, 0, 0.1165], ["O", "4i", 0.133, 0, 0.8322], ["O", "4i", 0.1695, 0, 0.545], ["O", "4i", 0.2393, 0, 0.244], ["O", "4i", 0.2936, 0, 0.9545], ["O", "4i", 0.3467, 0, 0.6699], ["H", "4i", 0.0163, 0, 0.104], ["H", "4i", 0.044, 0, 0.6983]], "relaxed_in": "r²SCAN+rVV10", "starting_structure": "a calculated one from the Materials Project"}, "values": {"band_gap_by_DD-RSH-CAM_in_eV": 6.41, "excess_of_the_least_direct_gap_over_the_band_gap_by_DD-RSH-CAM_in_eV": 0.06, "electronic_permittivity_by_r²SCAN": 4.23, "inverse_range_of_the_screening_in_Å⁻¹": 1.32}, "notes_on_the_results": {"notes": ["The DFT code calculated the crystal as relaxed in r²SCAN+rVV10, with no atom moved, and made its orbitals self-consistent in the dielectric-dependent hybrid DD-RSH-CAM. Here its share of exact exchange falls from 100% at short range to 23.7% at long range, and the rest is PBE's. The share is half way down when two electrons are 0.36 Å apart.", "The share at long range is the inverse of the electronic permittivity, which by perturbation theory in r²SCAN is 4.23, the mean of the principal values 3.71, 4.38 and 4.59.", "The inverse range, μ = 1.32 Å⁻¹, is fitted to the screening, as calculated at 1160 wavevectors in the random-phase approximation on r²SCAN's bands.", "Band gap in DD-RSH-CAM, without spin–orbit coupling: 6.41 eV, indirect, from a point near k = (0.2, 0.2, 0.2) to the zone-boundary point k = (1, 0, 0). The least direct gap is 6.47 eV, at a point near k = (0.3, 0, 0.2). Here k is in the reciprocal axes of the conventional cell."]}, "run_times": {"this_calculation": ["r²SCAN DFPT permittivity and Born charges with their ground state (24 atoms, 36 k-points, further k-points of its own for the field's response): 10 s on 16 vCPUs (AMD EPYC).", "RPA@r²SCAN dielectric matrix at one q-point with its ground state (24 atoms, 3 k-points, 1,143 empty bands, 150 eV screening cutoff): 16 s on 16 vCPUs (AMD EPYC).", "DD-RSH-CAM single point (24 atoms, 25 k-points): 50 s on 16 vCPUs (AMD EPYC).", "DD-RSH-CAM's screened stand-in single point with band energies (24 atoms, 25 k-points, bands at 11 k-points): 1.9 min on 16 vCPUs (AMD EPYC).", "Together these used 50 vCPU-minutes."]}}